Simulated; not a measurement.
{"formula": "BaAl4S7", "space_group": "Pmn2_1", "property": "point defect", "of": {"defect": "interstitial Al"}, "method": {"name": "r²SCAN supercell at one k-point, searched from several starting structures in PBEsol, corrected for its size, and set against HSE06's band edges", "program": "VASP 6.6.1, with our DFT code for the band edges and the permittivity, and pydefect 0.10.1 for the correction", "known_error": "This sort of defect wasn't checked systematically, but donors' levels deeper than 0.1 eV were 0.4 eV from measured ones on average, and anion vacancies' 0.6 eV; formation energies were 0.5 eV off for Schottky and Frenkel pairs, nearly all in halides, and a like calculation of neutral oxygen vacancies was 0.8 eV off."}, "notes": ["Charges from +3 to +1 were calculated, in a supercell of 96 atoms whose images lie 12.5 Å apart. There, at one mean-value k-point, away from Γ, VASP relaxed eight defect structures with PBEsol, and then, with r²SCAN, the best at each charge that the defect held. A relaxation stops, often at its first step in the second functional, once it is predicted to gain under 4 meV more in the first or 8 meV in the second, and that gain is counted. One that runs out of steps may have up to 50 meV left. The size correction (after Kumagai and Oba) uses a static permittivity of 11.4 to 14.5 by axis.", "The remaining notes are on the crystal's structure and ground state.", "The gap in r²SCAN is typically 20 to 30% too narrow, by our tests."], "caution": "Some of these results are doubtful; see the notes after them.", "structure": {"cell": {"a": 14.908, "b": 6.253, "c": 5.924}, "sites": [["Ba", "2a", 0, 0.1566, 0], ["Al", "4b", 0.1194, 0.6711, 0.4009], ["Al", "4b", 0.2479, 0.1848, 0.4179], ["S", "2a", 0, 0.856, 0.5152], ["S", "4b", 0.1168, 0.3283, 0.5058], ["S", "4b", 0.1193, 0.6939, 0.0232], ["S", "4b", 0.2511, 0.1672, 0.0286]], "relaxed_in": "r²SCAN", "starting_structure": "a measured one from the Crystallography Open Database"}, "values": {"host_band_gap_eV": 4.15, "stable_charges": [3, 2, 1, 0], "further_charges_may_be_stable": true, "transition_levels": [{"charges": "+3/+2", "above_valence_band_eV": 1.18, "below_conduction_band_eV": 2.98}, {"charges": "+2/+1", "above_valence_band_eV": 2.19, "below_conduction_band_eV": 1.96}, {"charges": "+1/0", "above_valence_band_eV": null, "below_conduction_band_eV": null}], "formation_energy_with_fermi_level_at_valence_band_top_eV": {"+3": -3.82, "+2": -2.64, "+1": -0.45, "0": null}, "formation_energy_with_fermi_level_in_mid_gap_eV": 1.51, "growth_for_these_energies": {"favours_the_defect": "most", "chemical_potentials_from_elements_at_0_K_eV": {"Al": 0.0}, "in_equilibrium_with": ["elemental Al"]}, "opposite_growth": {"chemical_potentials_from_elements_at_0_K_eV": {"Al": -3.11}, "in_equilibrium_with": ["elemental S", "solid BaAl₂S₄ (structure by analogy)"], "adds_to_formation_energy_eV": 3.11}, "unpaired_electrons": {"+3": 0, "+2": 1, "+1": 0}, "capture_of_a_carrier": {"charge_before": 1, "captures": "hole", "zero_phonon_line_eV": 2.19, "relaxation_energy_eV": 0.67, "mean_phonon_energy_meV": 42, "huang_rhys_factor": 15.8, "classical_barrier_to_nonradiative_capture_eV": 0.87, "emission_peak_if_radiative_eV": 1.52, "emission_width_at_300_K_eV": 0.48}}, "ground_state": {"method": "r²SCAN", "program": "our DFT code", "energy_above_hull_meV_per_atom": 0, "magnetic_order": "none"}, "notes_on_the_results": {"notes": ["Aligned by the mean electrostatic potential, HSE06's valence-band top lies 0.46 eV below r²SCAN's, and its conduction-band bottom 0.11 eV above r²SCAN's, whose gap is 3.58 eV with the supercell's settings. Unless it is said below, a deep level stays put while those edges move, so its depth changes by that edge's shift.", "The level (+1/0) isn't settled: at a charge of 0, its electron might trap itself in so polar a crystal, and no distortion that would trap it was calculated. It isn't known whether the defect can turn negative.", "At a charge of +3, it has 5 S at 2.21 to 2.60 Å. At a charge of +2, with one unpaired electron and 46% of the atoms' spin on one Al, it has 3 S at 2.27 to 2.39 Å. At a charge of +1, it has 3 S at 2.40 to 2.53 Å.", "At a charge of +1 the defect can capture a hole from the valence-band top, which frees 2.19 eV. The atoms then move, by 3.1 amu^½ Å in mass-weighted distance, and give 0.67 eV to phonons, so the emission peaks at 1.52 eV. Of that relaxation, 0.16 eV is the correction for the cell's size, mostly for the ions' polarisation beyond it. The motion and its forces are only those within the cell. By the forces that set off that motion, the phonons' mean energy is 42 meV, and so the Huang–Rhys factor is 16. That makes the band 0.39 eV wide at half its height in the cold, and 0.48 eV at 300 K. The two states' parabolas cross 0.87 eV up, which is the classical barrier to capture without light. Any error in HSE06's gap passes into these energies. Stiff modes rule the phonons' mean energy, so the Huang–Rhys factor is a lower bound. The hole is taken from its band's edge, though by this method it first traps itself in this crystal, by 0.49 eV, which would lower the zero-phonon line by as much. In our tests in GaN, this method's emission peaks were 0.15 to 0.9 eV too low.", "These further numbers aren't settled. With a calculated band mass of 0.5 free-electron masses, a hydrogen-like model would bind the electron at a charge of 0 by roughly 0.042 eV.", "These numbers aren't settled, and are only for information. With the Fermi level at the valence-band top, the formation energy came out at 3.66 eV or less at a charge of 0. A bound isn't a run's energy, but that of the next charge with a weakly bound carrier added.", "With the Fermi level less than 1.32 eV above the valence-band top its energy is below zero, so it would form until it had pushed the Fermi level back.", "Each charge's spin was chosen at a k-point that splits degenerate levels, and in PBEsol unless another came close there, so a higher one may be the true one. Only its likeliest places were calculated, so a lower one may have been missed. Only the nearest neighbours are listed, so longer bonds may be left out. HSE06 often makes so wide a gap too narrow, by a few tenths of an eV or, in the widest, by over 2 eV, so levels may lie further from one edge or both than is given, and one just inside the true gap may be missed. The edges' error also passes into the formation energies of charged states, and of those with a shallow or localised carrier."]}, "run_times": {"this_property": ["Our DFT code, r²SCAN single point (24 atoms, 18 k-points): 18 s on 4 vCPUs (AMD EPYC).", "Our DFT code, HSE06 single point with band energies (24 atoms, 12 k-points, bands at 3 k-points): 92 s on 16 vCPUs (AMD EPYC).", "Our DFT code, r²SCAN single point with band energies (24 atoms, 36 k-points, bands at 4 k-points): 26 s on 4 vCPUs (AMD EPYC).", "Our DFT code, r²SCAN DFPT Γ-point phonons, permittivity and Born charges with their ground state (24 atoms, 18 k-points, further k-points of its own for the field's response): 72 s on 16 vCPUs (AMD EPYC).", "Our DFT code, r²SCAN DFPT Γ-point phonons with their ground state (24 atoms, 72 k-points): 2.1 min on 16 vCPUs (AMD EPYC).", "pydefect, finite-size charge corrections, 13 runs: 3 to 4 s each on 4 vCPUs (AMD EPYC), summing to 40 s.", "Its runs, timed or not, include those on the perfect crystal, and any on an element, but not those behind its hull of competing phases."]}}